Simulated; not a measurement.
{"formula": "AgNO3", "space_group": "Pbca", "property": "Bader charges", "method": {"name": "r²SCAN, with Bader's analysis of the density", "program": "our DFT code", "known_error": "In our tests on over 100 crystals, our DFT code's and VASP's mean charges of an element differed by 0.01 e in the median, and by about 0.3 e at most, in perchlorates, where our DFT code's match a calculation with all the electrons."}, "notes": ["A Bader charge is not an oxidation state: in a salt it's usually smaller, and in an alloy it also counts how the atoms share the space.", "Our own script averages the atoms' charges, and gives any maximum of the density on a bond between two like atoms of a non-metal or metalloid to those atoms.", "The remaining notes are on the crystal's structure and ground state.", "r²SCAN puts Cu's and Ag's filled d levels too high, so such a compound's gap is typically 0.8 to 1.5 eV too narrow, and can close."], "structure": {"cell": {"a": 6.945, "b": 7.258, "c": 10.09}, "sites": [["Ag", "8c", 0.1113, 0.0253, 0.1199], ["N", "8c", 0.1251, 0.133, 0.4033], ["O", "8c", 0.0055, 0.2101, 0.3292], ["O", "8c", 0.1324, 0.1702, 0.5252], ["O", "8c", 0.2379, 0.0153, 0.356]], "relaxed_in": "r²SCAN", "starting_structure": "a measured one from the Crystallography Open Database"}, "values": {"mean_charges_e": {"Ag": 0.77, "N": 0.88, "O": -0.55}, "mean_basin_volumes_Å3": {"Ag": 18.4, "N": 5.5, "O": 13.2}}, "ground_state": {"method": "r²SCAN", "program": "our DFT code", "energy_above_hull_meV_per_atom": 0, "magnetic_order": "none"}, "run_times": {"this_property": ["Our DFT code, r²SCAN single point with Bader charges (40 atoms, 90 k-points): 23 s on 16 vCPUs (AMD EPYC)."]}}